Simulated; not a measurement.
{"formula": "Sr3MoO6", "space_group": "P2_1/c", "property": "point defect", "of": {"defect": "O vacancy", "site": ["O", "4e", 0.1805, 0.0465, 0.2828]}, "method": {"name": "r²SCAN supercell at one k-point, searched from several starting structures in PBEsol, corrected for its size, and set against HSE06's band edges", "program": "VASP 6.6.1, with our DFT code for the band edges and the permittivity, and pydefect 0.10.1 for the correction", "known_error": "Seven anion vacancies' levels were 0.6 eV from measured ones on average; formation energies were 0.5 eV off for Schottky and Frenkel pairs, nearly all in halides, and a like calculation of neutral oxygen vacancies was 0.8 eV off."}, "notes": ["Charges from +2 to 0 were calculated, in a supercell of 80 atoms whose images lie 11.6 Å apart. There, at one mean-value k-point, away from Γ, VASP relaxed six defect structures with PBEsol, and then, with r²SCAN, the best at each charge that the defect held. A relaxation stops, often at its first step in the second functional, once it is predicted to gain under 4 meV more in the first or 8 meV in the second, and that gain is counted. One that runs out of steps may have up to 50 meV left. The size correction (after Kumagai and Oba) uses a static permittivity of 21 to 29 by axis.", "In such a compound of Mo, HSE06's gap may be too wide as well as too narrow, and the levels' depths err with it. The edges' error also passes into the formation energies of charged states, and of those with a shallow or localised carrier.", "The remaining notes are on the crystal's structure and ground state.", "The gap in r²SCAN is typically 20 to 30% too narrow, by our tests."], "caution": "Some of these results are doubtful; see the notes after them.", "structure": {"cell": {"a": 5.809, "b": 6.07, "c": 10.154, "beta": 124.84}, "sites": [["Sr", "2a", 0, 0, 0], ["Sr", "4e", 0.2598, 0.0532, 0.7453], ["Mo", "2d", 0.5, 0, 0.5], ["O", "4e", 0.1805, 0.0465, 0.2828], ["O", "4e", 0.2752, 0.6727, 0.0449], ["O", "4e", 0.3989, 0.2369, 0.0646]], "relaxed_in": "r²SCAN", "starting_structure": "a calculated one from the Alexandria database"}, "values": {"host_band_gap_eV": 3.69, "stable_charges": [2, 1, 0], "further_charges_may_be_stable": true, "transition_levels": [{"charges": "+2/+1", "above_valence_band_eV": 2.55, "below_conduction_band_eV": 1.14, "kind": "electron localised at the defect"}, {"charges": "+1/0", "above_valence_band_eV": null, "below_conduction_band_eV": null}], "formation_energy_with_fermi_level_at_valence_band_top_eV": {"+2": -5.06, "+1": -2.51, "0": null}, "formation_energy_with_fermi_level_in_mid_gap_eV": -1.36, "growth_for_these_energies": {"favours_the_defect": "most", "chemical_potentials_from_elements_at_0_K_eV": {"O": -3.43}, "in_equilibrium_with": ["solid SrO from the Materials Project", "solid Sr₂MoO₄ from the Materials Project"]}, "opposite_growth": {"chemical_potentials_from_elements_at_0_K_eV": {"O": -1.1}, "in_equilibrium_with": ["O₂ gas at 1000 K and 1 bar"], "adds_to_formation_energy_eV": 2.33}, "unpaired_electrons": {"+2": 0, "+1": 1}, "capture_of_a_carrier": {"charge_before": 1, "captures": "hole", "zero_phonon_line_eV": 2.55, "relaxation_energy_eV": 0.86, "mean_phonon_energy_meV": 76, "huang_rhys_factor": 11.3, "classical_barrier_to_nonradiative_capture_eV": 0.83, "emission_peak_if_radiative_eV": 1.69, "emission_width_at_300_K_eV": 0.64}}, "ground_state": {"method": "r²SCAN", "program": "our DFT code", "energy_above_hull_meV_per_atom": 13, "magnetic_order": "none"}, "notes_on_the_results": {"notes": ["From another starting structure this defect rearranged the whole cell, so a lower form exists, its energies are upper limits, and its levels may be wrong.", "Aligned by the mean electrostatic potential, HSE06's valence-band top lies 0.73 eV below r²SCAN's, and its conduction-band bottom 0.26 eV above r²SCAN's, whose gap is 2.70 eV with the supercell's settings. Unless it is said below, a deep level stays put while those edges move, so its depth changes by that edge's shift.", "At the level (+2/+1) the electron is localised on a single Mo (one with 5 O neighbours). Its energy is taken from the orbital that it fills, in the distorted cell with that orbital empty, since r²SCAN would spread it out, and moves with the conduction-band bottom from r²SCAN to HSE06. The level (+1/0) isn't given: a further electron may well be held like the one before it, but this method can't show how deeply. It isn't known whether the defect can turn negative.", "At a charge of +2, its nearest Mo (at first 1.93 Å away) moves about 0.2 Å outwards. At a charge of +1 the defect has the localised electron. 73% of its orbital is on one Mo, with 6% on one O nearby. The Mo's 5 bonds to O, of 1.80 to 1.90 Å, lengthen by between 0.00 and 0.08 Å.", "At a charge of +1 the defect can capture a hole from the valence-band top, which frees 2.55 eV. The atoms then move, by 2.2 amu^½ Å in mass-weighted distance, and give 0.86 eV to phonons, so the emission peaks at 1.69 eV. Of that relaxation, 0.31 eV is the correction for the cell's size, mostly for the ions' polarisation beyond it. The motion and its forces are only those within the cell. By the forces that set off that motion, the phonons' mean energy is 76 meV, and so the Huang–Rhys factor is 11. That makes the band 0.60 eV wide at half its height in the cold, and 0.64 eV at 300 K. The two states' parabolas cross 0.83 eV up, which is the classical barrier to capture without light. Any error in HSE06's gap passes into these energies. Stiff modes rule the phonons' mean energy, so the Huang–Rhys factor is a lower bound. The hole is taken from its band's edge, though by this method it first traps itself in this crystal, by 1.46 eV, which would lower the zero-phonon line by as much. In our tests in GaN, this method's emission peaks were 0.15 to 0.9 eV too low.", "It didn't settle on every site, so a lower one may have been missed.", "By this method an electron also traps itself in the perfect crystal, by 0.37 eV, so no more than the rest of its depth binds it to the defect.", "These numbers aren't settled, and are only for information. With the Fermi level at the valence-band top, the formation energy came out at 1.16 eV or less at a charge of 0. A bound isn't a run's energy, but that of the next charge with a weakly bound carrier added.", "O₂ is taken as no richer than at 1000 K and 1 bar, and all else is at 0 K. With the Fermi level less than 2.53 eV above the valence-band top its energy is below zero, so it would form until it had pushed the Fermi level back.", "The remaining notes are on the crystal's structure and ground state.", "The crystal lies 13 meV per atom above another structure of this formula, one built by analogy with a form of Sr₃WO₆, in space group P1."]}, "run_times": {"this_property": ["Our DFT code, r²SCAN single point (20 atoms, 36 k-points): 10 s on 4 vCPUs (AMD EPYC).", "Our DFT code, HSE06 single point with band energies (20 atoms, 36 k-points, bands at 5 k-points): 2.2 min on 16 vCPUs (AMD EPYC).", "Our DFT code, r²SCAN single point with band energies (20 atoms, 64 k-points, bands at 4 k-points): 16 s on 4 vCPUs (AMD EPYC).", "Our DFT code, r²SCAN DFPT Γ-point phonons, permittivity and Born charges with their ground state (20 atoms, 60 k-points, further k-points of its own for the field's response): 72 s on 16 vCPUs (AMD EPYC).", "pydefect, finite-size charge corrections, 10 runs: 2 s each on 4 vCPUs, summing to 20 s.", "Its runs, timed or not, include those on the perfect crystal, and any on an element, but not those behind its hull of competing phases."]}}